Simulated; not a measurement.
{"formula": "HfS2", "space_group": "P-3m1", "property": "point defect", "of": {"defect": "Cr on Hf's site"}, "method": {"name": "HSE06 supercell at one k-point, with the atoms relaxed from where r²SCAN+rVV10 left them after a search in PBEsol, and corrected for its size", "program": "VASP 6.6.1, with our DFT code for the band gap and the permittivities, and pydefect 0.10.1 for the correction", "known_error": "Twelve levels of V to Ni in five semiconductors, none an oxide or halide, lay 0.2 eV too near the valence band on average and up to 0.75; those tests had no relaxation in the hybrid. This method failed a later check on 3d metals on a host atom's site, though it would have passed without the cases in Ge. It missed 10 of 29 measured levels, and we allowed at most a fifth. With each missed one put at a band edge, it was off by 22% of the gap on average, and a guess of mid-gap by 22%. That leaves out 16 more, which it hadn't settled or hadn't been run for. Of the 14 in hosts other than Ge it missed 1, and was off by 9%, against that guess's 22%."}, "notes": ["Charges from +2 to −2 were calculated, in a supercell of 54 atoms whose images lie 10.9 Å apart. There, at one mean-value k-point, away from Γ, VASP relaxed 28 defect structures with PBEsol, and then, with r²SCAN+rVV10, the best at each charge that the defect held. A relaxation stops, often at its first step in the second functional, once it is predicted to gain under 4 meV more in the first or 8 meV in the second, and that gain is counted. One that runs out of steps may have up to 50 meV left. The size correction (after Kumagai and Oba) uses a static permittivity of 5 to 36 by axis.", "Only the nearest neighbours are listed, so longer bonds may be left out.", "The remaining notes are on the crystal's structure and ground state.", "The gap in r²SCAN+rVV10 is typically 20 to 30% too narrow, by our tests."], "caution": "Some of these results are doubtful; see the notes after them.", "structure": {"cell": {"a": 3.63, "c": 5.88}, "sites": [["Hf", "1a", 0, 0, 0], ["S", "2d", "1/3", "2/3", 0.2445]], "relaxed_in": "r²SCAN+rVV10", "starting_structure": "a calculated one from the Materials Project"}, "values": {"stable_charges": null, "transition_levels": null}, "ground_state": {"method": "r²SCAN+rVV10", "program": "our DFT code", "energy_above_hull_meV_per_atom": 0, "magnetic_order": "none"}, "notes_on_the_results": {"notes": ["The defect's levels aren't settled, since at a charge of +2 a run didn't finish or didn't settle. The study goes on without counting those runs of the defect, so none of the numbers below is settled.", "VASP then relaxed the perfect cell and six of the defect's structures in HSE06, on the same lattice but without dispersion forces. The perfect cell's atoms moved by up to 0.01 Å, which gained 0.01 eV, and the defect's structures were given the same moves beforehand. The valence-band top is the perfect cell's highest level, moved by r²SCAN's step from its k-point to the true top. The gap of 1.88 eV is HSE06's by our DFT code on r²SCAN's structure, plus the 0.02 eV by which relaxing widened it at the cell's k-point. These values leave out spin–orbit coupling, which hardly changes the ground state's gap.", "As the Fermi level rises through the gap, the defect's charge goes from 0 to −1. (0/−1) lies 0.09 eV above the valence-band top and 1.79 eV below the conduction-band bottom.", "Counting from the valence-band top, the study from r²SCAN+rVV10's energies, in HSE06's gap of 1.86 eV on r²SCAN's structure, has (0/−1) not settled.", "At a charge of 0, with two unpaired electrons and 72% of the atoms' spin on one Cr, it has 6 S at 2.45 Å, where Hf had 6 S at 2.54 Å. At a charge of −1, with three unpaired electrons and 93% of the atoms' spin on one Cr, it has 6 S at 2.46 Å, where Hf had 6 S at 2.54 Å.", "In HSE06 some of the charge is in a band at a charge of +2 and −2, so those are left out.", "At a charge of +2 and −2 the run of a structure that isn't among the stable ones in r²SCAN didn't finish soundly, and is left out.", "The defect's own relaxation in HSE06 gained 0.01 eV at 0 and 0.01 eV at −1. At a charge of 0 a carrier has a wide orbital, which in so small a cell gains up to 0.11 eV too much by exchange with itself, so it may be bound that much less.", "At a charge of +2 at least one starting structure didn't settle, or rearranged the whole cell, and is left out. Where Cr has a partly filled d or f shell, its levels are less sure, since its starting structures and spins come from semilocal functionals, and a hybrid too can misplace such a shell.", "These further numbers aren't settled. A state at a charge of −2 isn't counted, since some of the charge is in a band. If it is counted, then by HSE06's own states, at +2, 0, −1 and −2, (−1/−2) lies 0.32 eV below the conduction-band bottom. The energy of so spread an electron depends on the cell. At its one k-point, the perfect crystal's lowest empty level lies 0.25 eV above the conduction-band bottom, and the electron gains up to 0.11 eV by exchange with itself.", "No functional gave this defect settled charges or levels, so there are none to compare.", "The remaining notes are on the crystal's structure and ground state.", "Only estimates put some other structures of this formula higher, so one may still be lower. They rest on stored DFT results in our DFT code's r²SCAN, shifted by a fit to the scale of our DFT code's r²SCAN+rVV10. Only the shift depends on structures that a learned potential relaxed."]}, "run_times": {"this_property": ["Our DFT code, r²SCAN single point, 2 runs (3 atoms): 3 s (196 k-points) and 5 s (700 k-points) on 4 vCPUs (AMD EPYC).", "Our DFT code, r²SCAN single point with band energies, 3 runs (3 atoms): from 4 s (320 k-points, bands at 4 k-points) to 6 s (196 k-points, bands at 119 k-points) on 4 vCPUs (AMD EPYC), summing to 15 s.", "Our DFT code, HSE06 single point with band energies (3 atoms, 288 k-points, bands at 4 k-points): 27 s on 16 vCPUs (AMD EPYC).", "Our DFT code, r²SCAN DFPT Γ-point phonons, permittivity and Born charges with their ground state (3 atoms, 288 k-points, further k-points of its own for the field's response): 22 s on 4 vCPUs (AMD EPYC).", "pydefect, finite-size charge corrections, 29 runs: 2 to 4 s each on 4 vCPUs, summing to 73 s.", "Its runs, timed or not, include those on the perfect crystal, and the semilocal search for the defect's structures."]}}